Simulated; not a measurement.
{"formula": "Nd2BiO2", "space_group": "I4/mmm", "property": "vacancy", "of": {"defect": "Bi vacancy", "charge": 0}, "method": {"name": "r²SCAN supercell, relaxed in a fixed cell", "program": "our DFT code", "known_error": "In 25 pure metals the vacancy's energy was 0.3 eV from the measured one on average and up to 1.1 eV off; no alloy or metallic compound was checked, and of magnetic compounds only two oxides, whose O vacancies were 0.3 and 0.9 eV too high."}, "notes": ["It is in a supercell of 50 atoms that repeats every 9.4 Å.", "Its cell was run without spin, so no moment was looked for.", "The 4f electrons of Nd are held in the core, so their moments are left out, and their number can't change beside a vacancy.", "In the compound the chemical potential of Bi is at most its element's, and wherever it is lower, the vacancy costs less by as much.", "The values leave out spin–orbit coupling.", "The remaining notes are on the crystal's structure and ground state.", "Nd is calculated as trivalent, with its 4f electrons held in the core, so their moment and levels are left out. Its PAW file is pslibrary's, regenerated with an added f projector that was set by agreement with VASP.", "The ground state's values with spin–orbit coupling are our DFT code's without it, plus the changes that VASP finds in r²SCAN, since our DFT code can't add it with our PAW files that hold 4f electrons in the core."], "caution": "Some of these results are doubtful; see the notes after them.", "structure": {"cell": {"a": 4.01, "c": 13.971}, "sites": [["Nd", "4e", 0, 0, 0.3347], ["Bi", "2a", 0, 0, 0], ["O", "4d", 0, 0.5, 0.25]], "relaxed_in": "r²SCAN", "starting_structure": "a calculated one from the Materials Project"}, "values": {"formation_energy_with_its_atom_put_in_its_element_eV": 1.08, "the_same_with_no_atom_moved_eV": 1.55, "element_as": "rhombohedral Bi (space group R-3m)", "change_of_net_moment_without_4f_moments_muB": null}, "ground_state": {"method": "r²SCAN", "program": "our DFT code", "energy_above_hull_meV_per_atom": 0, "magnetic_order_without_4f_moments": "none"}, "notes_on_the_results": {"notes": ["Relaxing moves the nearest atoms: 8 Nd by 0.05 Å outwards; 4 Bi by 0.14 Å inwards; 8 O by 0.04 Å inwards on average.", "One Bi lies 9.0 Å away, about as far as the supercell reaches, yet its bond to one Bi, which is 5.7 Å from the defect, goes from 4.01 to 4.19 Å. So the distortion may be that of the defect and its copies together, and a lone one's may differ. A learned potential (PET-OMat) gave DFT its first guess, and found no other low minimum by pushing the atoms around this vacancy."]}, "run_times": {"this_property": ["The learned potential PET-OMat, relaxations of a supercell with a vacancy (49 atoms, 1 defect position): 24 s on 16 vCPUs (Intel Xeon).", "Our DFT code, r²SCAN relaxation in a fixed cell, 2 runs (18 k-points, 5 steps): 43 s (49 atoms) and 47 s (50 atoms) on 16 vCPUs (Intel Xeon).", "Our DFT code, r²SCAN single point, 4 runs: from 21 s (49 atoms, 18 k-points) to 2.3 min (49 atoms, 144 k-points) on 16 vCPUs (Intel Xeon), summing to 4.8 min.", "Our DFT code, r²SCAN single point (5 atoms, 180 k-points): 8 s on 4 vCPUs (Intel Xeon).", "Together these used 1.8 vCPU-hours.", "Its runs, timed or not, include those on the perfect crystal, but not any shared ones behind its element's energy."]}}